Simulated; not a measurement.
{"film": "amorphous InGaZnO₄", "defect": "one H in an oxygen vacancy", "method": "Plane-wave PAW DFT in VASP 6.6.1, with the potentials In_d, Ga_d_GW, Zn, O and H, at 450 eV, in a periodic amorphous cell of about 72 metal atoms, made self-consistent at the one k-point (¼, ¼, ¼). Each run begins with a rough one in PBEsol, which in a charged cell gives a BRMIX warning, as it starts from neutral atoms. Every run is a single point at a structure that r²SCAN relaxed in our DFT code, in a cell that a learned potential had quenched. A defect's structure is a minimum from a search about one site. It needn't be the lowest there, nor its charge the stable one. The cell has one defect for about 100 O, and a uniform background cancels any charge. Its O are matched to the perfect film's by the least movement, which also names any vacant site, and a distance from the defect is from the nearest of that site and its H. r²SCAN and LAK are meta-GGAs, and HSE06 is a screened hybrid. A shift is a core electron's binding energy, as XPS sees it, less its element's mean in the perfect cell. An initial-state shift has no hole, and is that of the depth of r²SCAN's 1s level, for the metals too. A shift with the hole comes from the cost in total energy of taking an electron from one atom's O 1s, In 3d, Ga 2p or Zn 2p shell and out of the cell, while the valence electrons relax, without spin, and the atoms and the other core electrons are held. That cost less the 1s level's depth is set against its mean over eight O, or two atoms of that metal, drawn at random from the perfect cell, and the difference is added to the initial-state shift. A defect's cell is aligned with the perfect one on the levels of the half of the atoms that lie furthest from the defect. The atoms described are any hydroxyl's O, the nearest metal to any H on metal and, where electrons are trapped, the nearby metal or pair of metals whose spheres gain most s electrons in r²SCAN. Beside an H, those must also match the metals that hold the electrons in our DFT code. If that leaves no O or no metal, the most changed one is added, which is that within 4 Å whose 1s level the defect moves most, up or down. In, Ga and Zn count as bonded to O within 2.65, 2.35 and 2.5 Å, and to H within 2.45, 2.2 and 2.25, and H to O within 1.3.", "film's_making": "The film is modelled by 8 cubic, periodic and stoichiometric cells of 168 atoms, with no surface and no hydrogen of their own. A learned potential cooled each from a melt, at 10 K/ps from 1,900 to 700 K, at no pressure. r²SCAN relaxed the cells to zero pressure, though a cube keeps a shear stress of about 1 GPa, and aged them: it put a vacancy (neutral, and +2) or a proton at each O, or a hydride beside each metal atom, relaxed, undid that and relaxed again, and kept any form that was over 0.04 eV lower with no O–O or metal–metal bond. A wider search can still find lower ones. A sputtered or ALD film isn't made so, and its structure may differ.", "known_errors": "An initial-state shift can have the wrong sign beside a defect: in our first 450 or so defects, r²SCAN's hole added 0.4 to 1.0 eV at a hydroxyl, and took 0.3 to 1.0 eV from a metal with trapped electrons, 0.2 ± 0.1 from a hydride's metal and 0.1 ± 0.2 from an O beside a vacancy. Beside a charged defect that was alone, with no free carriers, the shifts would be roughly 0.2 eV higher for each positive charge and lower for each negative one, which can be 100% of them, and that isn't added. The few drawn atoms leave the zero of the shifts with a hole unsure by about 0.04 eV, or 8% of a shift of 0.5 eV. In five defects' cells, a cutoff of 600 eV or four k-points moved r²SCAN's shifts by at most 0.01 eV, or 2% of their mean size. Between gases, such shifts were within about 5% of those of PySCF with all electrons, though each metal had only two or three gases. No larger cell was tried, and no second code has repeated a film.", "lab_check": "Against hydroxyls' measured O 1s shifts in eight crystalline hydroxides and oxyhydroxides, r²SCAN's were 14% (0.16 eV) off on average, mostly too small, which passes our bar of 25%. LAK's and HSE06's were 12% off. In amorphous InGaZnO₄, ZnGa₂O₄ and ZnAl₂O₄, seven separations of O 1s from a metal's line, less the same in that metal's own oxide, were 92% (0.23 eV) off in r²SCAN, which misses that bar, though the sources themselves scatter by 0.1 to 0.3 eV. The shifts of metal–metal bonds in GaSe and InSe had the right sign and were 33% too small, but are too few for a test. No shift at a vacancy or a hydride was checked.", "series": "XPS shifts: single H atoms in oxygen vacancies in amorphous InGaZnO₄", "cell": {"name": "cell 7, site 140", "atoms_with_no_defect": "In24 Ga24 Zn24 O96", "side_Å": 12.85, "film's_density_g/cm³": 5.84}, "charge": "−1", "hydrogen_is": "H on metal", "metals_about_the_vacant_site_in_the_perfect_film": "In2Ga", "atoms_within_4_Å_of_the_defect_or_described_below,_by_their_numbers_in_this_cell,_xyz_in_Å": "the vacant site: 0.52 -0.16 0.12; H 167: 0.00 0.00 0.00; In 19: -0.56 -1.25 1.20; In 13: -0.55 1.58 -1.37; O 122: -1.61 2.02 0.37; O 143: 1.54 -2.08 1.75; O 150: -1.26 -2.46 -0.49; O 72: -0.87 0.20 -2.87; Ga 27: 3.22 -1.28 1.22; O 166: 3.43 -1.11 -0.67; O 153: 1.82 2.65 0.81; O 76: 1.35 2.17 -1.92; Ga 33: -3.06 0.86 0.37; O 102: 3.19 0.47 1.80; O 139: -0.46 -0.56 3.18; O 165: -2.85 -0.60 1.50; O 146: -3.08 -0.09 -1.23; O 158: 1.05 -2.30 -2.76; Ga 37: -2.78 -1.90 -1.39; Ga 32: 0.48 -0.77 -3.62; Ga 45: 3.63 2.07 0.79; O 125: -1.04 -3.21 2.00", "about_this_form": ["A wider search in r²SCAN has since found a lower form at this site and charge.", "In r²SCAN this form's highest filled level lies over the conduction edge or within 0.3 eV of it, so in a larger cell the band may take its electrons.", "Its H is bonded as at charge +1, and metals nearby trap the two further electrons. Except in Ga-rich films with no In, such forms nearly always lie over their site's form at +1 in HSE06, even with the Fermi level at the conduction edge."], "atoms": [{"line": "O 1s of atom 166", "is": "the most changed O within 4 Å", "neighbours_(and_how_many_O_each_metal_has)": "Ga at 1.90 Å (3 O), In at 2.12 Å (5 O), In at 2.12 Å (5 O)", "from_the_defect_Å": 3.16, "in_the_perfect_film": "Ga at 1.85 Å (4 O), In at 2.11 Å (5 O), In at 2.13 Å (5 O)", "moved_from_there_Å": 0.06, "initial-state_shift_in_r²SCAN_eV": -0.19, "of_which_the_change_from_the_perfect_film_eV": -0.31, "shift_with_the_hole_eV": {"r²SCAN": -0.81, "LAK": -0.87, "HSE06": -0.9}}, {"line": "In 3d of atom 19", "is": "the nearest metal to an H on metal", "neighbours": "O at 2.11, 2.17, 2.20, 2.32 and 2.40 Å; H at 1.82 Å; nearest metal Ga at 3.04 Å", "from_the_defect_Å": 1.82, "in_the_perfect_film": "O at 2.08, 2.11, 2.13, 2.14, 2.29 and 2.45 Å; nearest metal Ga at 2.98 Å", "moved_from_there_Å": 0.24, "initial-state_shift_in_r²SCAN_eV": -0.27, "of_which_the_change_from_the_perfect_film_eV": 0.23, "shift_with_the_hole_eV": {"r²SCAN": -0.44, "LAK": -0.44, "HSE06": -0.54}}, {"line": "Ga 2p of atom 27", "is": "a metal with a share of the trapped electrons", "neighbours": "O at 1.85, 1.90 and 1.93 Å; nearest metal In at 2.91 Å", "from_the_defect_Å": 3.12, "in_the_perfect_film": "O at 1.82, 1.83, 1.85 and 1.91 Å; nearest metal In at 3.09 Å", "moved_from_there_Å": 1.32, "s_electrons_gained_in_r²SCAN": 0.13, "initial-state_shift_in_r²SCAN_eV": 0.09, "of_which_the_change_from_the_perfect_film_eV": 0.11, "shift_with_the_hole_eV": {"r²SCAN": -1.05, "LAK": -1.15, "HSE06": -1.24}}], "other_atoms_within_4_Å": {"columns": "the atom (and its neighbours), its distance from the defect in Å, its initial-state shift in r²SCAN, and the change in that from the perfect film, in eV", "rows": ["In 13 (4 O and 1 H, was 4 O) 2.16 0.20 0.34", "O 122 (InGa2) 2.61 -0.03 -0.03", "O 143 (InGa2Zn) 2.71 0.59 0.04", "O 150 (InGa2) 2.81 -0.30 -0.05", "O 72 (InGaZn) 3.01 -0.46 0.08", "O 153 (In2Ga) 3.17 -0.36 -0.06", "O 76 (In3) 3.19 -0.49 0.03", "Ga 33 (4 O) 3.20 0.10 0.02", "O 102 (InGa2) 3.22 -0.12 -0.12", "O 139 (In2Zn) 3.24 -0.69 -0.07", "O 165 (In2GaZn) 3.28 0.23 -0.14", "O 146 (Ga2Zn) 3.32 -0.22 0.01", "O 158 (InGaZn) 3.62 -0.26 -0.01", "Ga 37 (4 O) 3.65 -0.43 0.04", "Ga 32 (4 O) 3.73 -0.40 0.05", "Ga 45 (5 O) 3.89 0.03 -0.02", "O 125 (InGaZn) 3.91 -0.92 -0.04"]}, "initial-state_shifts_in_r²SCAN_of_the_cell's_95_O": {"mean_change_from_the_perfect_film_of_the_13_within_4_Å_eV": -0.05, "greatest_eV": {"here": 0.81, "at_the_same_sites_in_the_perfect_film": 0.81}, "number_over_+0.8_eV": {"here": 1, "at_the_same_sites_in_the_perfect_film": 1}}, "rough_addition_to_the_shifts_beside_the_defect_if_it_were_alone,_with_no_background_or_free_carriers,_as_a_point_charge_in_the_film's_calculated_static_permittivity_eV": -0.2, "mean_seconds_for_one_hole_on_16_vCPUs,_with_the_last_two_starting_from_r²SCAN's_orbitals": {"the start in PBEsol": 222, "r²SCAN": 394, "LAK": 437, "HSE06": 2454}, "run_times": ["r²SCAN ground state, with core levels and field gradients, in VASP, 2 runs (168 atoms): 541 to 804 s each on 16 vCPUs (AMD EPYC).", "single points with a core hole in r²SCAN, then LAK, then HSE06, in VASP, 3 runs (168 atoms): 2,685 to 4,060 s each on 16 vCPUs (AMD EPYC, Intel Xeon).", "LAK ground state, with core levels and field gradients, in VASP (168 atoms): 989 s on 16 vCPUs (AMD EPYC).", "HSE06 ground state, with core levels and field gradients, in VASP (168 atoms): 3,526 s on 16 vCPUs (AMD EPYC)."]}